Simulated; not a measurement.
{"formula": "Ba4SrFe5O15", "space_group": "P4/mmm", "property": "phonon spectrum", "method": {"name": "harmonic phonons by finite displacements in r²SCAN+U", "program": "Our DFT code for the forces and phonopy 4.13 for the interpolation, with our own scripts for the force constants and sums", "known_error": "In our tests of r²SCAN, 11 of 136 crystals with a measured structure had an imaginary mode, and in 7 crystals whose lowest mode was at 20i to 73i cm⁻¹, VASP's lay within 9 cm⁻¹ of it."}, "notes": ["The force constants are from frozen waves at 6 distinct wavevectors, on a superlattice that is at least 7 Å across. The softest waves were calculated again with more k-points.", "The electrons are smeared by 0.15 eV, which weakens any anomaly that comes from the Fermi surface.", "The zone's boundary is listed only where a wave doubles the cell.", "r²SCAN can invent an imaginary mode in a magnetic metal: in our test it gave a stable ferromagnet (hcp Co) a large one, in two programs.", "The k-points can move a metal's low modes far: in our tests a denser mesh raised one by half in one metal, and made a large imaginary one real in another.", "The dispersion's lines are in the reciprocal axes of the conventional cell, and run from Γ up to the wave that doubles the primitive cell. A point with * is interpolated, which is least sure for the lowest branches, and can make a real mode imaginary. On a superlattice under 10 Å across, a low mode with * can be off by half or more, as one was in our test of HfVGe.", "A negative frequency is an imaginary one.", "The remaining notes are on the crystal's structure and ground state.", "r²SCAN+U can choose the wrong magnetic order, or give one to a crystal that really has none."], "caution": "Some of these results are doubtful; see the notes after them.", "structure": {"cell": {"a": 3.94, "c": 19.703}, "sites": [["Ba", "2g", 0, 0, 0.1965], ["Ba", "2g", 0, 0, 0.3992], ["Sr", "1a", 0, 0, 0], ["Fe", "1d", 0.5, 0.5, 0.5], ["Fe", "2h", 0.5, 0.5, 0.0967], ["Fe", "2h", 0.5, 0.5, 0.2983], ["O", "1c", 0.5, 0.5, 0], ["O", "2e", 0, 0.5, 0.5], ["O", "2h", 0.5, 0.5, 0.1944], ["O", "2h", 0.5, 0.5, 0.4003], ["O", "4i", 0, 0.5, 0.094], ["O", "4i", 0, 0.5, 0.2975]], "relaxed_in": "r²SCAN+U (U = 2.5 eV on Fe)", "starting_structure": "a calculated one from the Materials Project"}, "values": {"has_imaginary_modes": true, "most_imaginary_frequency_cm-1": -50, "most_imaginary_at": "M", "highest_frequency_cm-1": 506, "optical_frequencies_at_gamma_cm-1": [65, 65, 68, 68, 91, 95, 106, 106, 108, 108, 134, 149, 162, 162, 162, 162, 166, 167, 167, 171, 171, 173, 173, 181, 194, 194, 196, 209, 221, 225, 225, 235, 235, 248, 248, 251, 251, 255, 272, 277, 277, 291, 301, 306, 306, 306, 306, 309, 309, 312, 315, 315, 316, 316, 317, 324, 352, 412, 422, 438, 438, 442, 442, 447, 449, 453, 453, 454, 454, 469, 469, 503], "frequencies_at_zone_boundary_cm-1": {"M": [-50, 71, 104, 114, 120, 120, 123, 125, 126, 127, 127, 128, 128, 136, 136, 136, 139, 139, 145, 145, 146, 153, 160, 160, 169, 177, 180, 188, 215, 221, 223, 223, 229, 243, 252, 252, 253, 253, 254, 271, 282, 282, 292, 320, 320, 322, 322, 324, 324, 326, 327, 327, 329, 329, 339, 359, 359, 371, 371, 374, 374, 377, 384, 384, 390, 391, 391, 394, 416, 419, 423, 425, 436, 438, 492], "A": [-10, 37, 104, 117, 117, 121, 121, 123, 123, 130, 132, 132, 134, 134, 134, 135, 139, 139, 139, 145, 154, 156, 160, 160, 163, 177, 178, 188, 214, 221, 227, 227, 229, 235, 237, 237, 263, 271, 271, 275, 275, 285, 294, 319, 319, 319, 323, 323, 324, 324, 327, 327, 329, 329, 329, 363, 363, 364, 364, 379, 379, 383, 383, 386, 391, 391, 396, 402, 404, 405, 423, 429, 434, 452, 493], "Z": [34, 34, 36, 36, 50, 51, 89, 89, 93, 93, 113, 113, 119, 126, 150, 161, 161, 164, 164, 167, 167, 171, 171, 171, 173, 173, 178, 194, 194, 198, 205, 225, 225, 226, 239, 239, 243, 243, 254, 254, 259, 270, 277, 277, 281, 292, 298, 305, 305, 310, 311, 311, 313, 313, 314, 317, 317, 324, 341, 359, 411, 427, 434, 437, 437, 445, 445, 449, 449, 456, 456, 456, 468, 468, 506], "X": [83, 112, 112, 112, 114, 114, 115, 115, 115, 116, 118, 120, 126, 129, 129, 145, 152, 161, 165, 165, 166, 171, 171, 174, 192, 211, 218, 222, 229, 242, 248, 256, 257, 263, 267, 270, 273, 274, 277, 279, 286, 286, 288, 298, 303, 309, 311, 316, 319, 319, 322, 326, 327, 331, 332, 336, 345, 349, 357, 357, 359, 363, 389, 398, 417, 419, 422, 424, 427, 434, 435, 437, 438, 445, 491], "R": [112, 112, 112, 114, 114, 114, 115, 115, 116, 116, 118, 122, 127, 129, 132, 139, 152, 162, 163, 168, 171, 171, 172, 174, 180, 205, 218, 218, 236, 245, 250, 254, 257, 259, 264, 269, 272, 275, 280, 284, 284, 291, 296, 296, 297, 303, 304, 309, 319, 321, 327, 327, 331, 331, 334, 335, 340, 351, 356, 357, 363, 383, 391, 393, 406, 417, 419, 425, 431, 434, 436, 436, 438, 445, 490]}, "dispersion_cm-1": {"(ζ, 0, 0)": {"ζ = 0": [0, 0, 0, 65, 65, 68, 68, 91, 95, 106, 106, 108, 108, 134, 149, 162, 162, 162, 162, 166, 167, 167, 171, 171, 173, 173, 181, 194, 194, 196, 209, 221, 225, 225, 235, 235, 248, 248, 251, 251, 255, 272, 277, 277, 291, 301, 306, 306, 306, 306, 309, 309, 312, 315, 315, 316, 316, 317, 324, 352, 412, 422, 438, 438, 442, 442, 447, 449, 453, 453, 454, 454, 469, 469, 503], "ζ = 1/4*": [74, 78, 80, 81, 95, 96, 99, 106, 106, 111, 112, 124, 125, 126, 133, 161, 166, 167, 168, 169, 171, 171, 188, 191, 198, 203, 204, 210, 213, 222, 227, 236, 244, 248, 253, 256, 262, 274, 274, 274, 277, 278, 283, 284, 287, 288, 295, 304, 309, 312, 314, 316, 316, 323, 325, 327, 336, 357, 360, 362, 387, 393, 407, 408, 420, 423, 424, 427, 431, 440, 442, 443, 447, 458, 499], "ζ = 1/2": [83, 112, 112, 112, 114, 114, 115, 115, 115, 116, 118, 120, 126, 129, 129, 145, 152, 161, 165, 165, 166, 171, 171, 174, 192, 211, 218, 222, 229, 242, 248, 256, 257, 263, 267, 270, 273, 274, 277, 279, 286, 286, 288, 298, 303, 309, 311, 316, 319, 319, 322, 326, 327, 331, 332, 336, 345, 349, 357, 357, 359, 363, 389, 398, 417, 419, 422, 424, 427, 434, 435, 437, 438, 445, 491]}, "(ζ, ζ, 0)": {"ζ = 0": [0, 0, 0, 65, 65, 68, 68, 91, 95, 106, 106, 108, 108, 134, 149, 162, 162, 162, 162, 166, 167, 167, 171, 171, 173, 173, 181, 194, 194, 196, 209, 221, 225, 225, 235, 235, 248, 248, 251, 251, 255, 272, 277, 277, 291, 301, 306, 306, 306, 306, 309, 309, 312, 315, 315, 316, 316, 317, 324, 352, 412, 422, 438, 438, 442, 442, 447, 449, 453, 453, 454, 454, 469, 469, 503], "ζ = 1/4*": [78, 98, 98, 99, 103, 103, 108, 113, 117, 118, 122, 125, 125, 129, 130, 158, 158, 162, 183, 184, 197, 204, 206, 208, 210, 218, 219, 223, 236, 241, 245, 251, 254, 254, 255, 256, 261, 261, 262, 265, 266, 269, 271, 281, 289, 289, 310, 312, 316, 318, 320, 328, 330, 330, 337, 340, 349, 350, 355, 360, 384, 386, 390, 394, 394, 395, 397, 398, 408, 427, 429, 436, 440, 453, 500], "ζ = 1/2": [-50, 71, 104, 114, 120, 120, 123, 125, 126, 127, 127, 128, 128, 136, 136, 136, 139, 139, 145, 145, 146, 153, 160, 160, 169, 177, 180, 188, 215, 221, 223, 223, 229, 243, 252, 252, 253, 253, 254, 271, 282, 282, 292, 320, 320, 322, 322, 324, 324, 326, 327, 327, 329, 329, 339, 359, 359, 371, 371, 374, 374, 377, 384, 384, 390, 391, 391, 394, 416, 419, 423, 425, 436, 438, 492]}, "(0, 0, ζ)": {"ζ = 0": [0, 0, 0, 65, 65, 68, 68, 91, 95, 106, 106, 108, 108, 134, 149, 162, 162, 162, 162, 166, 167, 167, 171, 171, 173, 173, 181, 194, 194, 196, 209, 221, 225, 225, 235, 235, 248, 248, 251, 251, 255, 272, 277, 277, 291, 301, 306, 306, 306, 306, 309, 309, 312, 315, 315, 316, 316, 317, 324, 352, 412, 422, 438, 438, 442, 442, 447, 449, 453, 453, 454, 454, 469, 469, 503], "ζ = 1/4*": [18, 18, 26, 51, 51, 73, 80, 80, 100, 100, 110, 111, 111, 131, 150, 161, 161, 163, 163, 167, 167, 168, 171, 171, 173, 173, 180, 194, 194, 196, 208, 223, 225, 225, 237, 237, 246, 246, 253, 253, 257, 271, 277, 277, 290, 292, 300, 305, 305, 308, 310, 310, 314, 314, 316, 317, 317, 324, 331, 355, 411, 424, 437, 437, 440, 443, 443, 451, 451, 454, 456, 456, 469, 469, 505], "ζ = 1/2": [34, 34, 36, 36, 50, 51, 89, 89, 93, 93, 113, 113, 119, 126, 150, 161, 161, 164, 164, 167, 167, 171, 171, 171, 173, 173, 178, 194, 194, 198, 205, 225, 225, 226, 239, 239, 243, 243, 254, 254, 259, 270, 277, 277, 281, 292, 298, 305, 305, 310, 311, 311, 313, 313, 314, 317, 317, 324, 341, 359, 411, 427, 434, 437, 437, 445, 445, 449, 449, 456, 456, 456, 468, 468, 506]}}, "density_of_states": {"bin_width_cm-1": 40, "percent_of_modes": [0, 2, 11, 10, 10, 10, 13, 13, 9, 8, 11, 3, 1], "percent_imaginary": "<0.1"}, "mean_frequency_cm-1": null, "zero_point_energy_meV_per_atom": null, "vibrational_entropy_J_per_K_mol_atoms": null, "isochoric_heat_capacity_J_per_K_mol_atoms": null}, "ground_state": {"method": "r²SCAN+U", "program": "our DFT code", "energy_above_hull_meV_per_atom": 39, "magnetic_order": "ferromagnetic"}, "notes_on_the_results": {"notes": ["There are imaginary modes at 2 of the 6 wavevectors that were calculated. The lowest calculated mode is 50i cm⁻¹ at M. It has 100% of its kinetic energy on O. O moves furthest. So the crystal, as calculated, would distort at 0 K, unless zero-point motion prevents it. Heat can make such a structure stable, which harmonic phonons can't show.", "The sums over the modes don't count as values, since they need every mode to be real. With every imaginary mode taken as a real one of the same size, the sums over the zone give a mean frequency of 263 cm⁻¹, a zero-point energy of 48.8 meV per atom, and at 298 K an entropy of 23.5 and a heat capacity of 21.5 J/(K·mol of atoms). The lowest gap in the spectrum runs from 469 to 490 cm⁻¹.", "It's calculated as a metal, without LO–TO splitting, so if the real crystal has a gap, the top of each band of modes may be too low.", "The forces are those of its calculated ferromagnetic order at 0 K.", "The remaining notes are on the crystal's structure and ground state.", "The Fe ions lie on a symmetry axis and, by a rough count from the net moment, may have their d level partly filled, and no run started from a Jahn–Teller distortion that alternates from ion to ion. So r²SCAN+U could have missed a gap that needs such a distortion, or an order of the orbitals or charges.", "The crystal comes out as a metal with its U, which suits insulators: a U favours moments, and an order of charges or orbitals that would open a gap can be missed."]}, "run_times": {"this_property": ["Our DFT code, r²SCAN+U single point, 94 runs (spin-polarised): from 27 s (25 atoms, 400 k-points) to 15 min (50 atoms, 200 k-points) on 16 vCPUs, summing to 5.9 h.", "phonopy, phonon spectrum and thermal properties from given force constants (25 atoms): 2 s on 4 vCPUs (AMD EPYC).", "phonopy, phonon density of states from given force constants (25 atoms): 2 s on 4 vCPUs (AMD EPYC).", "phonopy, phonon dispersion from given force constants (25 atoms): 2 s on 4 vCPUs (AMD EPYC).", "Together these used 94 vCPU-hours."]}}